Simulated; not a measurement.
{"formula": "NiRuPt2", "space_group": "Pmmm", "property": "orbital make-up of the electronic states", "method": {"name": "r²SCAN, with Löwdin's projections of the states", "program": "our DFT code", "known_error": "In our tests on 61 crystals, our DFT code and VASP agreed within 0.05 eV on a centre and 1 point on a share nine times in ten, but another choice of orbitals often changes a share by 10 to 60% of itself, and typically moves a centre by 0.1 eV, or by 0.3 for an early metal's d and 0.7 for a metal's p."}, "notes": ["Our DFT code projects the states on free atoms' orbitals, made orthogonal by Löwdin's method, and our own script averages over energy, so counts and shares are approximate.", "A shell's centre is the mean energy of the middle 80% of its filled states, over all its element's atoms, and its marks are the means around their 10% and 90% points. Its count includes its share of the bonds, so a formally empty shell has one too.", "Energies are from the Fermi level, and states are counted down to −12 eV. A shell may have gaps between its marks, so its centre is a mean and needn't be a level. Weight in a distant band can pull a mark far out, and the centre too.", "Densities of states are of both spins, and are converged to about 5%, except beside narrow peaks and in dips. Those at the Fermi level are averaged over about 0.1 eV, so beside a steep edge they take in its tail.", "The rest of the states lies in shells that aren't named, such as most elements' outer s, or in no orbital, as between the atoms. Most metals' empty p shells aren't projected on, so their neighbours' counts and shares take in part of that weight.", "These states are calculated without spin–orbit coupling, which would split Pt 5d.", "The remaining notes are on the crystal's structure and ground state.", "The magnetic orders were compared without spin–orbit coupling, which is strong on Ru, and can change which is lowest.", "r²SCAN can give a metal moments that are too large, or that the real one lacks, and can choose the wrong order."], "structure": {"cell": {"a": 2.71, "b": 3.818, "c": 5.357}, "sites": [["Ni", "1a", 0, 0, 0], ["Ru", "1c", 0, 0, 0.5], ["Pt", "2t", 0.5, 0.5, 0.2476]], "relaxed_in": "r²SCAN", "starting_structure": "a calculated one from the Alexandria database"}, "values": {"filled_shells": {"Ni 3d": {"electrons_per_atom": 8.8, "centre_eV": -1.87, "lower_mark_eV": -4.1, "upper_mark_eV": -0.5}, "Ru 4d": {"electrons_per_atom": 7.2, "centre_eV": -3.11, "lower_mark_eV": -6.2, "upper_mark_eV": -0.6}, "Pt 5d": {"electrons_per_atom": 8.9, "centre_eV": -4.09, "lower_mark_eV": -6.4, "upper_mark_eV": -1.3}}, "states_at_the_fermi_level_per_eV_per_atom": 1.09, "mean_states_per_eV_per_atom_in_ranges_from_the_fermi_level": {"−1.5 to 0 eV": 1.31, "−0.3 to 0 eV": 1.06, "0 to 0.3 eV": 1.07, "0 to 1.5 eV": 0.85}, "shares_at_the_fermi_level_percent": {"Pt 5d": 33, "Ru 4d": 31, "Ni 3d": 30, "the rest": 5}, "states_at_the_fermi_level_per_eV_per_atom_of_its_element": {"Ni 3d": 1.33, "Ru 4d": 1.37, "Pt 5d": 0.73}}, "ground_state": {"method": "r²SCAN", "program": "our DFT code", "energy_above_hull_meV_per_atom": 83, "magnetic_order": "antiferromagnetic"}, "notes_on_the_results": {"notes": ["Within 1.5 eV of the Fermi level the density of states, per eV and atom and averaged over about 0.1 eV, is highest (1.56) at −1.15 eV. Within 1.5 eV of the Fermi level it is lowest (0.31) at the upper end of that range."]}, "run_times": {"this_property": ["Our DFT code, r²SCAN single point with density of states (16 atoms, 252 k-points, 1,224-point k-mesh for the density of states, spin-polarised): 2.2 min on 16 vCPUs (Intel Xeon)."]}}